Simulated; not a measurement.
{"formula": "Fe2RhGa", "space_group": "F-43m", "property": "magnetic moments under pressure", "method": {"name": "r²SCAN, from cells of slightly less and more volume with the shape and atoms relaxed, at 0 K", "program": "dft", "known_error": "In our tests of r²SCAN on three strongly magnetic metals, the net moment's fall with pressure was within 12% of the measured one in two of them, but three times too small in YFe₂, and in 29 crystals whose d ln m/d ln V was 1 or more, another meta-GGA found no magnetic order in half, and typically differed by a factor of two in the rest."}, "notes": ["The remaining notes are on the crystal's structure and ground state.", "r²SCAN puts the magnetic metals Cr, Fe and Co too low in energy beside many of their compounds, so one that has been made can seem unstable, most of all where that element is among its competing phases.", "r²SCAN can give a metal moments that are too large, or that the real one lacks, and can choose the wrong order."], "values": {"log_moment_slope_with_log_volume": 1.02, "hydrostatic_bulk_modulus_GPa": 173}, "structure": {"cell": {"a": 5.888}, "sites": [["Fe", "4a", 0, 0, 0], ["Fe", "4c", 0.25, 0.25, 0.25], ["Rh", "4b", 0.5, 0.5, 0.5], ["Ga", "4d", 0.75, 0.75, 0.75]], "relaxed_in": "r²SCAN", "starting_structure": "a calculated one from the Open Quantum Materials Database"}, "ground_state": {"method": "r²SCAN", "program": "dft", "energy_above_hull_meV_per_atom": 73, "magnetic_order": "ferromagnetic"}, "notes_on_the_results": {"notes": ["With 2% less and more volume (steps of 0.02 in ln V), and the shape and atoms relaxed, in the same magnetic order, the pressure changes by +3.66 and −3.27 GPa, which is a bulk modulus of 173 GPa.", "The integral of the spin density's size, which is 1.61 μB per atom, changes by −1.99% when squeezed and by +2.11% when stretched, so d ln m/d ln V is 1.02. The net moment changes by −0.118 and +0.133 μB per formula unit."]}, "run_times": {"this_property": ["r²SCAN relaxation in a fixed cell, 3 runs (4 atoms, 16×16×16 k-mesh, spin-polarised, 1 step): 7 to 10 s each on 16 vCPUs, summing to 27 s."]}}